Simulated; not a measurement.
{"material": "amorphous Hf₀.₈Si₀.₂O₂ on SiGe", "family": "amorphous insulators on silicon, germanium and other cubic channels", "design": {"channel": "SiGe", "host": "Hf", "guest": "Si", "share": 0.2, "nitrogen": 0}, "what": "one periodic stack of amorphous Hf₀.₈Si₀.₂O₂ and SiGe(001), with two interfaces", "formula": "Hf32Ge44O96Si52", "method": "A stack is periodic, with two abrupt interfaces on SiGe(001), and has no native oxide, interlayer, hydrogen or fixed charge. The insulator has just enough extra anions to take the electrons of the faces' cut bonds. The channel is an unstrained, ordered cell of eight atoms, and not a random alloy. The insulator was melted and quenched between the faces by the learned potential PET-MAD, with every mass set to 25 u, under restraints that keep the channel whole, its back bonds free of anions, the anions apart and the film unpolarised. Then r²SCAN relaxed it for up to about eight steps at one k-point, with the channel's inner planes held, and lined up the two sides by the potentials at their atoms. The insulator's edges are medians over 6 cells of the glass alone, which PET-MAD quenched and r²SCAN relaxed. They are from PBE0 with 1/ε∞ of exact exchange, in one snapshot of PET-MAD's zero-point and 300 K vibrations. The channel's edges are HSE06's at r²SCAN's lattice, with the valence edge raised as spin–orbit coupling raises r²SCAN's. The code is our DFT code, but for the channel's lattice and spin–orbit shift and the glass's ε∞, which are VASP's.", "check_against_measurements": {"summary": "This method failed its check, against internal photoemission from one group on 12 channels and photoemission from seven groups on silicon. Between channels, a change in the insulator's conduction edge over the channel's valence edge was 0.68 eV off (root mean square), where 0.5 was allowed and predicting no change gives 0.70. A change of insulator was 0.69 eV off for electrons, against 0.64, and 0.87 for holes, against 0.92. Without silica, both were about twice as far off as predicting no change. Against internal photoemission, the conduction edges of insulators other than silica lay 0.5 eV too low on silicon, on average, and 0.5 eV too high on germanium. Barriers for holes were 0.7 eV too high on average, and Al₂O₃'s and HfO₂'s on silicon 0.9 to 2.3 eV too high. Nine of the alloy channels weren't compared, SiGe among them. The channel's gap, which the barrier for electrons subtracts, is unchecked, as are the density, the permittivity and the bonds.", "properties": {}}, "caveats": ["The potential feels no long-range field, and it sets where the ions near the interface end up, and so the interface's dipole. Melting eight pairs again in r²SCAN moved their mean barriers by up to 0.7 eV, and the standard errors leave that out.", "A stack has a gap if r²SCAN gives it over 0.3 eV at its one k-point. The others are averaged in, and the mean is unsound if they are the majority.", "By our own rule, a cell is partly crystallised if its cations' strongest Bragg peak is over half a perfect crystal's. Glassy ones have 0.15 to 0.4 of it, and some lie between.", "The hybrid's gaps of these glasses can miss those of real films by about 2 eV either way. Silica's is 9.9 eV against a measured 8.9 (Afanas'ev and Stesmans, 2000)."], "this_stack": {"electron_barrier_ev": 2.706, "hole_barrier_ev": 3.012, "r2scan_gap_at_one_k_point_ev": 0.735}, "mean_of_all_stacks": {"electron_barrier_ev": 2.363, "hole_barrier_ev": 3.356, "percent_with_a_gap": 100.0}, "partly_crystallised": false, "strongest_bragg_peak_of_the_cations": 0.229, "mean_atom_of_the_channel_faces": {"bonds_to_insulator_anions": 1.938, "bonds_to_insulator_cations": 0.0, "bonds_along_the_face": 0.0, "share_with_under_four_bonds": 0.125}, "largest_force_left_ev_angstrom": 0.094, "quench_ps": 14.1, "structure_from_learned_potential": {"lattice_angstrom": [[11.106, 0.0, 0.0], [0.0, 11.106, 0.0], [0.0, 0.0, 31.805]], "sites_fractional": [["Si", 0.0138, 0.0354, 0.4441], ["Ge", 0.2458, 0.2256, 0.445], ["Si", 0.984, 0.4695, 0.4319], ["Ge", 0.2786, 0.778, 0.429], ["Si", 0.4867, 0.981, 0.4378], ["Ge", 0.774, 0.2615, 0.4283], ["Si", 0.5439, 0.5062, 0.4449], ["Ge", 0.7405, 0.7399, 0.439], ["Si", 0.1283, 0.3644, 0.3915], ["Ge", 0.3872, 0.1255, 0.3935], ["Si", 0.1128, 0.8849, 0.3975], ["Ge", 0.3898, 0.6096, 0.3978], ["Si", 0.6223, 0.3758, 0.3922], ["Ge", 0.8849, 0.1137, 0.3896], ["Si", 0.6178, 0.87, 0.3929], ["Ge", 0.8846, 0.6268, 0.3939], ["Si", 0.0048, 0.2475, 0.3477], ["Ge", 0.2476, 0.0035, 0.3514], ["Si", 0.0057, 0.7531, 0.3509], ["Ge", 0.2471, 0.4998, 0.3511], ["Si", 0.5032, 0.2508, 0.3491], ["Ge", 0.743, 0.9958, 0.3497], ["Si", 0.5005, 0.7448, 0.3499], ["Ge", 0.7494, 0.5036, 0.3497], ["Si", 0.1223, 0.125, 0.3055], ["Ge", 0.3778, 0.375, 0.3055], ["Si", 0.1223, 0.625, 0.3055], ["Ge", 0.3778, 0.875, 0.3055], ["Si", 0.6223, 0.125, 0.3055], ["Ge", 0.8778, 0.375, 0.3055], ["Si", 0.6223, 0.625, 0.3055], ["Ge", 0.8778, 0.875, 0.3055], ["Si", 0.0027, 0.0, 0.2619], ["Ge", 0.2472, 0.25, 0.2619], ["Si", 0.0027, 0.5, 0.2619], ["Ge", 0.2472, 0.75, 0.2619], ["Si", 0.5027, 0.0, 0.2619], ["Ge", 0.7472, 0.25, 0.2619], ["Si", 0.5027, 0.5, 0.2619], ["Ge", 0.7472, 0.75, 0.2619], ["Si", 0.1223, 0.375, 0.2182], ["Ge", 0.3778, 0.125, 0.2182], ["Si", 0.1223, 0.875, 0.2182], ["Ge", 0.3778, 0.625, 0.2182], ["Si", 0.6223, 0.375, 0.2182], ["Ge", 0.8778, 0.125, 0.2182], ["Si", 0.6223, 0.875, 0.2182], ["Ge", 0.8778, 0.625, 0.2182], ["Si", 0.0027, 0.25, 0.1746], ["Ge", 0.2472, 0.0, 0.1746], ["Si", 0.0027, 0.75, 0.1746], ["Ge", 0.2472, 0.5, 0.1746], ["Si", 0.5027, 0.25, 0.1746], ["Ge", 0.7472, 0.0, 0.1746], ["Si", 0.5027, 0.75, 0.1746], ["Ge", 0.7472, 0.5, 0.1746], ["Si", 0.1223, 0.125, 0.1309], ["Ge", 0.3778, 0.375, 0.1309], ["Si", 0.1223, 0.625, 0.1309], ["Ge", 0.3778, 0.875, 0.1309], ["Si", 0.6223, 0.125, 0.1309], ["Ge", 0.8778, 0.375, 0.1309], ["Si", 0.6223, 0.625, 0.1309], ["Ge", 0.8778, 0.875, 0.1309], ["Si", 0.0035, 0.0027, 0.0866], ["Ge", 0.2494, 0.2436, 0.086], ["Si", 0.0073, 0.501, 0.0879], ["Ge", 0.2432, 0.7513, 0.0857], ["Si", 0.5055, 0.0028, 0.0872], ["Ge", 0.7408, 0.2526, 0.0864], ["Si", 0.5015, 0.5061, 0.0885], ["Ge", 0.7496, 0.7461, 0.0862], ["Si", 0.1187, 0.3692, 0.0447], ["Ge", 0.3922, 0.1306, 0.0413], ["Si", 0.1269, 0.8856, 0.0408], ["Ge", 0.3761, 0.6228, 0.0441], ["Si", 0.6226, 0.3925, 0.0438], ["Ge", 0.8737, 0.1258, 0.0447], ["Si", 0.6165, 0.8705, 0.0444], ["Ge", 0.8996, 0.6359, 0.0436], ["Si", 0.9694, 0.2738, 0.0027], ["Ge", 0.2746, 0.9939, 0.9966], ["Si", 0.9979, 0.777, 0.9948], ["Ge", 0.265, 0.4749, 0.002], ["Si", 0.4867, 0.2889, 0.0006], ["Ge", 0.7727, 0.9676, 0.0032], ["Si", 0.4704, 0.771, 0.0023], ["Ge", 0.7801, 0.4987, 0.0026], ["Hf", 0.9547, 0.1495, 0.5429], ["Si", 0.2676, 0.0641, 0.6932], ["Hf", 0.45, 0.0312, 0.8379], ["O", 0.9864, 0.2471, 0.8745], ["Hf", 0.9789, 0.9987, 0.6553], ["O", 0.6235, 0.0065, 0.6189], ["O", 0.4775, 0.8327, 0.5813], ["O", 0.7855, 0.887, 0.7758], ["O", 0.6833, 0.1631, 0.7219], ["O", 0.8875, 0.8676, 0.9824], ["O", 0.23, 0.0644, 0.9497], ["O", 0.8142, 0.7623, 0.5842], ["O", 0.7318, 0.0399, 0.5377], ["Hf", 0.3617, 0.3171, 0.8794], ["Hf", 0.9711, 0.3762, 0.762], ["Hf", 0.6743, 0.8273, 0.8256], ["Hf", 0.8331, 0.6267, 0.901], ["O", 0.1368, 0.4435, 0.5524], ["O", 0.123, 0.16, 0.5592], ["O", 0.2046, 0.5377, 0.9566], ["Si", 0.3904, 0.4381, 0.7832], ["O", 0.7661, 0.1516, 0.8944], ["Hf", 0.7145, 0.4986, 0.8023], ["O", 0.025, 0.2046, 0.9634], ["Hf", 0.8543, 0.9795, 0.897], ["O", 0.3453, 0.9286, 0.8781], ["O", 0.8615, 0.3347, 0.7103], ["O", 0.7503, 0.1936, 0.4778], ["Hf", 0.1769, 0.6444, 0.8019], ["O", 0.4999, 0.5041, 0.8078], ["O", 0.0869, 0.0272, 0.8024], ["O", 0.2407, 0.1323, 0.8586], ["O", 0.985, 0.2985, 0.5088], ["O", 0.5642, 0.2204, 0.5243], ["Hf", 0.4299, 0.6112, 0.8608], ["Hf", 0.4498, 0.9877, 0.6166], ["Si", 0.7784, 0.2273, 0.6894], ["O", 0.115, 0.136, 0.4361], ["O", 0.6158, 0.8221, 0.6987], ["O", 0.0364, 0.9988, 0.8938], ["O", 0.4389, 0.1499, 0.7894], ["O", 0.968, 0.0279, 0.4913], ["Hf", 0.471, 0.8448, 0.9161], ["O", 0.3244, 0.6345, 0.5873], ["O", 0.4505, 0.4583, 0.8925], ["O", 0.0461, 0.7344, 0.949], ["O", 0.8785, 0.3927, 0.8244], ["O", 0.3882, 0.348, 0.5526], ["Hf", 0.7881, 0.8341, 0.7126], ["O", 0.3835, 0.0811, 0.5722], ["O", 0.7463, 0.0075, 0.9498], ["O", 0.2247, 0.5399, 0.8579], ["O", 0.1281, 0.7675, 0.8517], ["Hf", 0.37, 0.8337, 0.7657], ["Si", 0.5202, 0.3591, 0.533], ["O", 0.3514, 0.7128, 0.8127], ["O", 0.2882, 0.9314, 0.7164], ["O", 0.8421, 0.0264, 0.8363], ["O", 0.8269, 0.8811, 0.6522], ["O", 0.8735, 0.3739, 0.9871], ["O", 0.1077, 0.295, 0.8009], ["O", 0.6622, 0.2668, 0.8155], ["O", 0.2283, 0.6025, 0.6756], ["O", 0.8458, 0.6746, 0.6952], ["Si", 0.091, 0.3952, 0.5079], ["O", 0.2127, 0.33, 0.4884], ["O", 0.3208, 0.1349, 0.484], ["O", 0.2514, 0.3878, 0.643], ["O", 0.5547, 0.7365, 0.8702], ["O", 0.3838, 0.8819, 0.4513], ["Si", 0.6524, 0.1185, 0.5053], ["Si", 0.4067, 0.7355, 0.6087], ["O", 0.2836, 0.5228, 0.7659], ["O", 0.8518, 0.2634, 0.579], ["O", 0.6184, 0.4205, 0.5638], ["Hf", 0.2553, 0.4406, 0.7012], ["O", 0.336, 0.3379, 0.8175], ["O", 0.8667, 0.1356, 0.6671], ["O", 0.7323, 0.5375, 0.8652], ["O", 0.9978, 0.5509, 0.8909], ["O", 0.3729, 0.3656, 0.9817], ["O", 0.9259, 0.0157, 0.593], ["Hf", 0.7621, 0.4998, 0.7008], ["O", 0.3869, 0.0862, 0.6663], ["O", 0.4772, 0.1769, 0.8804], ["O", 0.6852, 0.6746, 0.797], ["O", 0.3253, 0.8315, 0.6384], ["O", 0.4186, 0.3601, 0.7407], ["O", 0.9376, 0.955, 0.7193], ["O", 0.6989, 0.3191, 0.6587], ["Hf", 0.2348, 0.1682, 0.7923], ["O", 0.8656, 0.388, 0.4405], ["O", 0.3367, 0.7061, 0.9059], ["Hf", 0.1643, 0.643, 0.9103], ["O", 0.0512, 0.8131, 0.6584], ["O", 0.8957, 0.1936, 0.7781], ["Hf", 0.8252, 0.2222, 0.8394], ["O", 0.4998, 0.6738, 0.642], ["Hf", 0.6033, 0.1128, 0.9227], ["O", 0.0967, 0.4047, 0.7193], ["Hf", 0.924, 0.019, 0.7775], ["O", 0.8084, 0.8067, 0.8795], ["Hf", 0.2895, 0.1978, 0.5414], ["Hf", 0.9072, 0.6948, 0.6315], ["O", 0.0501, 0.5062, 0.4761], ["Hf", 0.2085, 0.7782, 0.6853], ["O", 0.5416, 0.732, 0.9606], ["Hf", 0.118, 0.165, 0.9129], ["O", 0.2386, 0.1617, 0.7303], ["O", 0.8482, 0.5199, 0.7575], ["O", 0.5711, 0.0305, 0.4752], ["O", 0.7692, 0.5781, 0.9548], ["O", 0.5953, 0.9649, 0.873], ["Hf", 0.0627, 0.408, 0.8535], ["O", 0.506, 0.9917, 0.9501], ["O", 0.0519, 0.5194, 0.8003], ["O", 0.4141, 0.7235, 0.7183], ["O", 0.1884, 0.7555, 0.7522], ["O", 0.3547, 0.8514, 0.9826], ["O", 0.5135, 0.4347, 0.4876], ["Si", 0.535, 0.7019, 0.6903], ["Hf", 0.7619, 0.9337, 0.5901], ["Hf", 0.1979, 0.5188, 0.6042], ["O", 0.1476, 0.0477, 0.6648], ["O", 0.2979, 0.9733, 0.8019], ["O", 0.571, 0.2443, 0.9628], ["Hf", 0.575, 0.2503, 0.7604], ["O", 0.8126, 0.5253, 0.6357], ["O", 0.6566, 0.4052, 0.7492], ["O", 0.6084, 0.5848, 0.7038], ["O", 0.6329, 0.6186, 0.4511], ["O", 0.1909, 0.3312, 0.8997], ["Hf", 0.1761, 0.9412, 0.8517], ["O", 0.5242, 0.8994, 0.7968], ["O", 0.0458, 0.6031, 0.6125], ["Hf", 0.7505, 0.3827, 0.6025]]}, "structure_after_r2scan": {"lattice_angstrom": [[11.106, 0.0, 0.0], [0.0, 11.106, 0.0], [0.0, 0.0, 31.805]], "sites_fractional": [["Si", 0.0151, 0.0358, 0.4423], ["Ge", 0.25, 0.2164, 0.4484], ["Si", 0.9758, 0.4757, 0.4333], ["Ge", 0.2844, 0.7822, 0.4257], ["Si", 0.4948, 0.9753, 0.4366], ["Ge", 0.7706, 0.264, 0.4282], ["Si", 0.541, 0.5026, 0.444], ["Ge", 0.7374, 0.7388, 0.4542], ["Si", 0.1197, 0.3724, 0.3904], ["Ge", 0.3878, 0.1253, 0.3934], ["Si", 0.1125, 0.8828, 0.3972], ["Ge", 0.3894, 0.6086, 0.3981], ["Si", 0.6218, 0.3762, 0.3916], ["Ge", 0.8817, 0.1159, 0.3901], ["Si", 0.6311, 0.8595, 0.3939], ["Ge", 0.8722, 0.6383, 0.3954], ["Si", 0.0028, 0.2466, 0.3481], ["Ge", 0.2474, 0.0024, 0.3516], ["Si", 0.0035, 0.7505, 0.3509], ["Ge", 0.248, 0.5002, 0.3507], ["Si", 0.5032, 0.2518, 0.3488], ["Ge", 0.7425, 0.9948, 0.3496], ["Si", 0.5028, 0.7469, 0.3505], ["Ge", 0.7511, 0.5051, 0.3502], ["Si", 0.1223, 0.125, 0.3055], ["Ge", 0.3778, 0.375, 0.3055], ["Si", 0.1223, 0.625, 0.3055], ["Ge", 0.3778, 0.875, 0.3055], ["Si", 0.6223, 0.125, 0.3055], ["Ge", 0.8778, 0.375, 0.3055], ["Si", 0.6223, 0.625, 0.3055], ["Ge", 0.8778, 0.875, 0.3055], ["Si", 0.0027, 0.0, 0.2619], ["Ge", 0.2472, 0.25, 0.2619], ["Si", 0.0027, 0.5, 0.2619], ["Ge", 0.2472, 0.75, 0.2619], ["Si", 0.5027, 0.0, 0.2619], ["Ge", 0.7472, 0.25, 0.2619], ["Si", 0.5027, 0.5, 0.2619], ["Ge", 0.7472, 0.75, 0.2619], ["Si", 0.1223, 0.375, 0.2182], ["Ge", 0.3778, 0.125, 0.2182], ["Si", 0.1223, 0.875, 0.2182], ["Ge", 0.3778, 0.625, 0.2182], ["Si", 0.6223, 0.375, 0.2182], ["Ge", 0.8778, 0.125, 0.2182], ["Si", 0.6223, 0.875, 0.2182], ["Ge", 0.8778, 0.625, 0.2182], ["Si", 0.0027, 0.25, 0.1746], ["Ge", 0.2472, 0.0, 0.1746], ["Si", 0.0027, 0.75, 0.1746], ["Ge", 0.2472, 0.5, 0.1746], ["Si", 0.5027, 0.25, 0.1746], ["Ge", 0.7472, 0.0, 0.1746], ["Si", 0.5027, 0.75, 0.1746], ["Ge", 0.7472, 0.5, 0.1746], ["Si", 0.1223, 0.125, 0.1309], ["Ge", 0.3778, 0.375, 0.1309], ["Si", 0.1223, 0.625, 0.1309], ["Ge", 0.3778, 0.875, 0.1309], ["Si", 0.6223, 0.125, 0.1309], ["Ge", 0.8778, 0.375, 0.1309], ["Si", 0.6223, 0.625, 0.1309], ["Ge", 0.8778, 0.875, 0.1309], ["Si", 0.0019, 0.0019, 0.0868], ["Ge", 0.2485, 0.2434, 0.0864], ["Si", 0.0057, 0.5014, 0.0878], ["Ge", 0.2429, 0.7509, 0.0861], ["Si", 0.5041, 0.0028, 0.0872], ["Ge", 0.7409, 0.2514, 0.0867], ["Si", 0.501, 0.5048, 0.0882], ["Ge", 0.7483, 0.7469, 0.0864], ["Si", 0.1159, 0.3672, 0.045], ["Ge", 0.3864, 0.1264, 0.0408], ["Si", 0.1226, 0.882, 0.041], ["Ge", 0.3724, 0.6201, 0.0437], ["Si", 0.6194, 0.3868, 0.0434], ["Ge", 0.8711, 0.1226, 0.0441], ["Si", 0.6131, 0.8691, 0.0439], ["Ge", 0.8935, 0.6323, 0.0429], ["Si", 0.9671, 0.2715, 0.0032], ["Ge", 0.2673, 0.9883, 0.9964], ["Si", 0.9931, 0.774, 0.9955], ["Ge", 0.2597, 0.4711, 0.0021], ["Si", 0.4816, 0.2836, 0.0009], ["Ge", 0.7687, 0.9646, 0.0027], ["Si", 0.4663, 0.7686, 0.0024], ["Ge", 0.7746, 0.4928, 0.0027], ["Hf", 0.9477, 0.143, 0.5415], ["Si", 0.2548, 0.0521, 0.6931], ["Hf", 0.4398, 0.0172, 0.8365], ["O", 0.9722, 0.2362, 0.8738], ["Hf", 0.9683, 0.9901, 0.654], ["O", 0.6129, 0.9925, 0.6158], ["O", 0.4463, 0.8332, 0.5768], ["O", 0.7727, 0.8737, 0.7744], ["O", 0.6694, 0.1564, 0.7195], ["O", 0.8829, 0.8635, 0.982], ["O", 0.2205, 0.0551, 0.9488], ["O", 0.8062, 0.7545, 0.5814], ["O", 0.7324, 0.0406, 0.5366], ["Hf", 0.3488, 0.3019, 0.8778], ["Hf", 0.9587, 0.3645, 0.7602], ["Hf", 0.6607, 0.81, 0.8239], ["Hf", 0.8192, 0.6138, 0.8992], ["O", 0.1307, 0.4239, 0.5529], ["O", 0.1128, 0.1544, 0.5601], ["O", 0.1956, 0.5241, 0.9554], ["Si", 0.3732, 0.4256, 0.7818], ["O", 0.7504, 0.139, 0.8914], ["Hf", 0.7023, 0.48, 0.8013], ["O", 0.02, 0.2019, 0.9633], ["Hf", 0.8405, 0.9672, 0.8954], ["O", 0.3338, 0.9156, 0.8766], ["O", 0.8463, 0.3265, 0.7082], ["O", 0.7459, 0.1973, 0.4778], ["Hf", 0.1617, 0.6337, 0.8012], ["O", 0.4828, 0.4898, 0.8066], ["O", 0.0744, 0.014, 0.8014], ["O", 0.2281, 0.1201, 0.8577], ["O", 0.9842, 0.2862, 0.5043], ["O", 0.5594, 0.2172, 0.5252], ["Hf", 0.4143, 0.5975, 0.8596], ["Hf", 0.4385, 0.9813, 0.6159], ["Si", 0.7651, 0.2189, 0.6867], ["O", 0.118, 0.1354, 0.4341], ["O", 0.6013, 0.816, 0.697], ["O", 0.0227, 0.9884, 0.8931], ["O", 0.4317, 0.1382, 0.7887], ["O", 0.9686, 0.024, 0.4893], ["Hf", 0.4601, 0.8315, 0.9147], ["O", 0.3046, 0.6291, 0.586], ["O", 0.4357, 0.4437, 0.8907], ["O", 0.046, 0.7297, 0.9505], ["O", 0.8683, 0.3805, 0.823], ["O", 0.384, 0.3507, 0.5524], ["Hf", 0.7737, 0.827, 0.7105], ["O", 0.3744, 0.0916, 0.5764], ["O", 0.7382, 0.0024, 0.9492], ["O", 0.2115, 0.5295, 0.8567], ["O", 0.1148, 0.757, 0.8506], ["Hf", 0.3556, 0.8213, 0.7646], ["Si", 0.5147, 0.3569, 0.5316], ["O", 0.3377, 0.6999, 0.8113], ["O", 0.2682, 0.9195, 0.7164], ["O", 0.833, 0.0156, 0.8348], ["O", 0.814, 0.873, 0.65], ["O", 0.8698, 0.3698, 0.9873], ["O", 0.093, 0.282, 0.7999], ["O", 0.6541, 0.2678, 0.8126], ["O", 0.2139, 0.5897, 0.6739], ["O", 0.8317, 0.6671, 0.6944], ["Si", 0.0858, 0.3873, 0.5067], ["O", 0.2111, 0.3327, 0.4861], ["O", 0.313, 0.1289, 0.4893], ["O", 0.2385, 0.3754, 0.6417], ["O", 0.5414, 0.7212, 0.8691], ["O", 0.3872, 0.8815, 0.4502], ["Si", 0.6501, 0.1195, 0.505], ["Si", 0.3851, 0.7339, 0.606], ["O", 0.2668, 0.5106, 0.7649], ["O", 0.8491, 0.2637, 0.5764], ["O", 0.6149, 0.4216, 0.5607], ["Hf", 0.2432, 0.4273, 0.6999], ["O", 0.3204, 0.3241, 0.8159], ["O", 0.8544, 0.1262, 0.6653], ["O", 0.7209, 0.5205, 0.8642], ["O", 0.985, 0.5408, 0.8902], ["O", 0.3683, 0.3619, 0.9828], ["O", 0.9192, 0.008, 0.5916], ["Hf", 0.7475, 0.4933, 0.6996], ["O", 0.3777, 0.0709, 0.6678], ["O", 0.4656, 0.163, 0.8789], ["O", 0.6698, 0.6571, 0.7964], ["O", 0.3066, 0.8249, 0.6379], ["O", 0.4031, 0.3488, 0.7391], ["O", 0.9228, 0.9466, 0.7176], ["O", 0.6863, 0.3069, 0.6546], ["Hf", 0.2221, 0.1566, 0.7917], ["O", 0.8584, 0.3935, 0.4402], ["O", 0.3247, 0.6938, 0.9055], ["Hf", 0.152, 0.6315, 0.9103], ["O", 0.0369, 0.8033, 0.6572], ["O", 0.8833, 0.181, 0.7762], ["Hf", 0.8146, 0.2103, 0.8378], ["O", 0.4869, 0.6783, 0.6377], ["Hf", 0.5909, 0.1033, 0.9218], ["O", 0.0845, 0.3912, 0.7179], ["Hf", 0.9119, 0.0067, 0.7763], ["O", 0.7959, 0.7941, 0.8775], ["Hf", 0.2787, 0.2025, 0.5448], ["Hf", 0.8938, 0.686, 0.6299], ["O", 0.0421, 0.5039, 0.478], ["Hf", 0.1935, 0.7658, 0.6846], ["O", 0.5334, 0.7255, 0.9602], ["Hf", 0.1048, 0.1545, 0.9124], ["O", 0.2274, 0.1513, 0.7298], ["O", 0.8342, 0.5077, 0.7565], ["O", 0.5697, 0.0298, 0.4753], ["O", 0.7617, 0.5689, 0.954], ["O", 0.5846, 0.9509, 0.8714], ["Hf", 0.0495, 0.3967, 0.8523], ["O", 0.4963, 0.9796, 0.9482], ["O", 0.0383, 0.5076, 0.7989], ["O", 0.3992, 0.7157, 0.7153], ["O", 0.1732, 0.7418, 0.7511], ["O", 0.3468, 0.8445, 0.9838], ["O", 0.5051, 0.424, 0.4848], ["Si", 0.52, 0.697, 0.6868], ["Hf", 0.7559, 0.9257, 0.588], ["Hf", 0.1844, 0.5096, 0.6042], ["O", 0.1353, 0.042, 0.6641], ["O", 0.2863, 0.9619, 0.8008], ["O", 0.5598, 0.2345, 0.9619], ["Hf", 0.5619, 0.2433, 0.7582], ["O", 0.8013, 0.5175, 0.6346], ["O", 0.6387, 0.3999, 0.7458], ["O", 0.5932, 0.5779, 0.6985], ["O", 0.6289, 0.6121, 0.4545], ["O", 0.1785, 0.3192, 0.8977], ["Hf", 0.1639, 0.9301, 0.8512], ["O", 0.5109, 0.8829, 0.7952], ["O", 0.0315, 0.593, 0.6109], ["Hf", 0.7424, 0.3771, 0.6003]]}, "definitions": "The barrier for holes is the channel's valence edge less the insulator's, and that for electrons is the insulator's conduction edge less the channel's. By our own rule, the glass's valence edge passes over one filled level for every 20 anions, which in oxides usually puts it 0.2 to 0.7 eV under the highest, and with nitrogen can put it further. Its conduction edge passes over up to as many empty levels that are spread over fewer than ten atoms.", "run_times": ["r²SCAN and HSE06 on the channel's crystal in our DFT code (8 atoms): 40 s on 16 vCPUs (AMD EPYC).", "melt, quench and vibrations of the glass with PET-MAD, 6 runs (105 atoms): 2,193 to 2,435 s each on 4 vCPUs (AMD EPYC).", "r²SCAN relaxation of the glass in our DFT code, 6 runs (105 atoms): 224 to 977 s each on 16 vCPUs (AMD EPYC, Intel Xeon).", "levels of the glass in our DFT code, once with HSE06 and twice with dielectric-dependent PBE0, 6 runs (105 atoms): 405 to 776 s each on 16 vCPUs (AMD EPYC, Intel Xeon).", "melt and quench of the insulator on the channel with PET-MAD, 10 runs (224 atoms): 517 to 1,326 s each on 16 vCPUs (AMD EPYC, Intel Xeon).", "r²SCAN relaxation of the stack in our DFT code, 10 runs (224 atoms): 191 to 578 s each on 16 vCPUs (AMD EPYC, Intel Xeon)."]}